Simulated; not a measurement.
{"formula": "C15H12FN3O", "space_group": "P2_1", "property": "relaxed structure and formation energy", "method": {"name": "r²SCAN+rVV10", "program": "dft", "known_error": "On molecular and organic crystals with hydrogen in our tests, none with a Hubbard U, it put 14 formation energies 0.1 eV per atom below their measured enthalpies, and made volumes 5% too small, on average. Its competing phases and elements may have used any of our builds. Put on one zero, their energies agreed within 0.13 meV per atom in nine of ten, but about one magnetic run in fifty ended in another state."}, "notes": ["The hull is built from a list of measured and predicted phases of these elements, in the same method. Most of those were relaxed by a learned potential and then loosely by DFT, which in a few left the potential's cell as it was.", "The formation energy leaves out zero-point energy, which matters with so much hydrogen.", "The cohesive energy is relative to free atoms, and not to free molecules.", "An organic compound can lie far above the hull and still keep, since its bonds change only over high barriers.", "The groups are judged by their atoms' distances, and leave out bonds to metals.", "A label such as C1 counts that element's sites, in the structure's order.", "The formation energy is relative to graphite, H₂ molecules, O₂ molecules, N₂ molecules and F₂ molecules.", "Our list of phases has no other structure of this formula, so none was compared.", "In a crystal of molecules, the gap in r²SCAN+rVV10 was typically 35 to 45% narrower than by G₀W₀ in our tests."], "structure": {"cell": {"a": 5.665, "b": 5.582, "c": 18.936, "beta": 90.02}, "sites": [["C", "2a", 0.0228, 0.0186, 0.3538], ["C", "2a", 0.0485, 0.7769, 0.9112], ["C", "2a", 0.0695, 0.9065, 0.5967], ["C", "2a", 0.0759, 0.9461, 0.8589], ["C", "2a", 0.0997, 0.6219, 0.1464], ["C", "2a", 0.1205, 0.7229, 0.6447], ["C", "2a", 0.1224, 0.3901, 0.4482], ["C", "2a", 0.1466, 0.283, 0.0418], ["C", "2a", 0.2174, 1, 0.3981], ["C", "2a", 0.2633, 0.1876, 0.4439], ["C", "2a", 0.2959, 0.6275, 0.0998], ["C", "2a", 0.322, 0.7557, 0.6939], ["C", "2a", 0.3203, 0.4555, 0.0461], ["C", "2a", 0.3855, 0.5507, 0.7423], ["C", "2a", 0.4088, 0.1166, 0.2101], ["H", "2a", 0.0119, 0.3754, 0.6834], ["H", "2a", 0.1783, 0.6354, 0.9172], ["H", "2a", 0.1836, 0.0622, 0.5955], ["H", "2a", 0.1569, 0.1478, 0.0008], ["H", "2a", 0.1647, 0.5294, 0.4859], ["H", "2a", 0.2255, 0.9486, 0.8234], ["H", "2a", 0.2304, 0.4994, 0.7734], ["H", "2a", 0.2619, 0.188, 0.2404], ["H", "2a", 0.3312, 0.844, 0.3974], ["H", "2a", 0.4284, 0.3921, 0.7106], ["H", "2a", 0.4666, 0.4585, 0.0093], ["H", "2a", 0.459, 0.2487, 0.1706], ["O", "2a", 0.4313, 0.9448, 0.696], ["N", "2a", 0.1216, 0.8048, 0.1925], ["N", "2a", 0.3203, 0.9086, 0.1726], ["N", "2a", 0.4347, 0.8151, 0.1184], ["F", "2a", 0.4517, 0.1723, 0.4869]], "relaxed_in": "r²SCAN+rVV10", "before_relaxation": {"source": "a measured one from the Crystallography Open Database", "space_group": "P2_1", "cell": {"a": 5.786, "b": 5.681, "c": 19.313, "beta": 90.77}, "sites": [["C", "2a", 0.0243, 0, 0.351], ["C", "2a", 0.04, 0.7923, 0.9116], ["C", "2a", 0.0609, 0.8775, 0.5984], ["C", "2a", 0.0654, 0.9571, 0.8607], ["C", "2a", 0.1095, 0.6293, 0.1444], ["C", "2a", 0.114, 0.7015, 0.6461], ["C", "2a", 0.1246, 0.3563, 0.446], ["C", "2a", 0.1501, 0.2984, 0.0428], ["C", "2a", 0.2117, 0.9776, 0.3962], ["C", "2a", 0.2561, 0.1563, 0.443], ["C", "2a", 0.2984, 0.6344, 0.0999], ["C", "2a", 0.311, 0.7414, 0.6966], ["C", "2a", 0.3182, 0.4643, 0.0467], ["C", "2a", 0.3827, 0.543, 0.744], ["C", "2a", 0.4177, 0.1129, 0.2093], ["H", "2a", 0.009, 0.3819, 0.6809], ["H", "2a", 0.1498, 0.6737, 0.9164], ["H", "2a", 0.1528, 0.0116, 0.5966], ["H", "2a", 0.1598, 0.1834, 0.0087], ["H", "2a", 0.1605, 0.4751, 0.4774], ["H", "2a", 0.191, 0.9557, 0.8311], ["H", "2a", 0.2524, 0.4971, 0.772], ["H", "2a", 0.2953, 0.1796, 0.237], ["H", "2a", 0.3055, 0.8448, 0.395], ["H", "2a", 0.427, 0.4081, 0.7164], ["H", "2a", 0.4405, 0.4663, 0.0159], ["H", "2a", 0.4685, 0.2328, 0.1771], ["O", "2a", 0.4115, 0.9274, 0.698], ["N", "2a", 0.1329, 0.8096, 0.1907], ["N", "2a", 0.328, 0.9117, 0.1707], ["N", "2a", 0.4342, 0.8183, 0.119], ["F", "2a", 0.4426, 0.1342, 0.4861]]}}, "values": {"formation_energy_eV_per_atom": -0.094, "energy_above_hull_meV_per_atom": 280, "cohesive_energy_eV_per_atom": 5.15, "band_gap_eV": 2.9, "gap_is_direct": true, "least_direct_gap_eV": 2.9, "density_g_per_cm3": 1.49, "volume_Å3_per_atom": 9.36, "magnetic_order": "none", "covalent_groups_of_non_metals_per_formula_unit": {"C15H12FN3O": 1}, "dimensions_of_bonding": 0, "is_polar": true, "nearest_neighbours_Å": {"C–H": 1.08, "C–O": 1.22, "N–N": 1.32, "C–F": 1.35, "C–N": 1.35, "C–C": 1.38}, "neighbours": {"C1, C2, C3, C4, C7, C8, C9 and C13": "1 H at 1.08 to 1.09 Å and 2 C at 1.38 to 1.42 Å (C–C–C 117 to 122°)", "C5 and C11": "1 N at 1.35 to 1.36 Å and 2 C at 1.40 to 1.42 Å", "C6": "3 C (2 at 1.40 and 1 at 1.48 Å)", "C10": "1 F at 1.35 Å and 2 C at 1.38 and 1.39 Å", "C12": "1 O at 1.22 Å and 2 C at 1.48 and 1.51 Å", "C14": "2 H at 1.10 Å (105° apart) and 2 C at 1.51 and 1.52 Å (C–C–C 111°)", "C15": "2 H at 1.09 Å (108° apart), 1 N at 1.45 Å and 1 C at 1.52 Å (N–C–C 111°)", "H1, H2, H3, H4, H5, H6, H7, H8, H9, H10, H11 and H12": "1 C at 1.08 to 1.10 Å", "O": "1 C at 1.22 Å", "N1 and N3": "1 N at 1.32 Å and 1 C at 1.35 to 1.36 Å (N–N–C 103°)", "N2": "2 N at 1.32 Å and 1 C at 1.45 Å", "F": "1 C at 1.35 Å"}, "lowest_mixture_of_other_formulas": [{"formula": "C", "share_of_atoms": 0.469}, {"formula": "NH4F·NH3", "space_group": "Pca2_1", "share_of_atoms": 0.312, "formation_energy_eV_per_atom": -0.725, "structure_is_from": "the Materials Project"}, {"formula": "NH3·H2O", "space_group": "Pbca", "share_of_atoms": 0.219, "formation_energy_eV_per_atom": -0.675}], "energy_above_that_mixture_meV_per_atom": 280}, "measured": ["Measured at an unlisted temperature: a = 5.786 Å, b = 5.681 Å, c = 19.313 Å and β = 90.77° (Pan, Acta Crystallographica E, 2010; COD 2225923). The relaxed volume is 5.7% smaller. In the measured cell, the relaxed fractional coordinates put every atom but H within 0.18 Å of its measured place, and every H within 0.32 Å. A measured place of H is often rough, above all where it was found with X-rays, which hardly see H and put it too near the atom that it is bonded to. One N atom's nearest N in the measured crystal lies at 1.29 Å, and in the relaxed one those two lie 1.32 Å apart. Either the calculation or the measurement may be at fault, since published coordinates are often much less sure than the cell."], "notes_on_the_results": {"notes": ["DFT reaches this structure both by itself and after a learned potential has taken the relaxation's first steps. No distortion of lower symmetry was looked for, except any that an order of spins or orbitals brings, so the crystal may be unstable against one.", "Its volume ends 6% smaller than in the measured structure from which it began. The calculation leaves out thermal and zero-point expansion.", "The strongest bonds, judged by their lengths, form separate C₁₅H₁₂ON₃F groups, and the shortest contact between those is H–H at 2.11 Å. Between atoms other than H it is F–F at 2.89 Å.", "No moments survive from a start with parallel spins.", "The band gap is direct, at the zone-boundary point k = (0.5, 0.5, 0). The conduction bands are as low at the zone-boundary point k = (0.5, 0.5, −0.5), to within 0.01 eV. Here k is in the reciprocal axes of the conventional cell."]}, "run_times": {"relaxation_and_ground_state": ["The learned potential PET-MAD, first guess at the structure, which DFT may not use (64 atoms): 46 s on 4 vCPUs (AMD EPYC).", "r²SCAN+rVV10 single point, 2 runs (64 atoms, 16 k-points, spin-polarised): 18 s each on 16 vCPUs (AMD EPYC).", "r²SCAN+rVV10 relaxation, 4 runs (64 atoms): from 17 s (12 k-points, 5 steps) to 32 s (16 k-points, 13 steps) on 16 vCPUs (AMD EPYC), summing to 1.7 min.", "r²SCAN+rVV10 single point with band energies, 2 runs (64 atoms, 16 k-points): 12 s (bands at 12 k-points) and 27 s (bands at 53 k-points) on 16 vCPUs (AMD EPYC).", "Together these used 50 vCPU-minutes."]}}